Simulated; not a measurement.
{"formula": "YCu2Ge2", "space_group": "I4/mmm", "property": "vacancy", "of": {"defect": "Y vacancy", "charge": 0}, "method": {"name": "r²SCAN supercell, relaxed in a fixed cell", "program": "dft", "known_error": "In 25 pure metals the vacancy's energy was 0.3 eV from the measured one on average and up to 1.1 eV off; no alloy or metallic compound was checked, and of magnetic compounds only two oxides, whose O vacancies were 0.3 and 0.9 eV too high."}, "notes": ["It is in a supercell of 60 atoms that repeats every 10.3 Å.", "In the compound the chemical potential of Y is at most its element's, and wherever it is lower, the vacancy costs less by as much."], "caution": "Some of these results are doubtful; see the notes after them.", "values": {"formation_energy_with_its_atom_put_in_its_element_eV": 4.04, "the_same_with_no_atom_moved_eV": 4.12, "element_as": "hcp Y (space group P6_3/mmc, ferromagnetic in r²SCAN, unlike the real metal; the moments lower that metal by about 40 meV per Y atom)", "change_of_net_moment_muB": 0.0}, "structure": {"cell": {"a": 4.033, "c": 10.257}, "sites": [["Y", "2a", 0, 0, 0], ["Cu", "4d", 0, 0.5, 0.25], ["Ge", "4e", 0, 0, 0.3805]], "relaxed_in": "r²SCAN", "starting_structure": "a calculated one from the Materials Project"}, "ground_state": {"method": "r²SCAN", "program": "dft", "energy_above_hull_meV_per_atom": 0, "magnetic_order": "none"}, "notes_on_the_results": {"notes": ["The energy with no atom moved is rough, since it adds the gain by relaxing as found on the relaxation's coarser k-points.", "Relaxing moves the nearest atoms: 8 Ge by 0.06 Å inwards; 8 Cu by 0.04 Å outwards.", "The final run's finer k-points lowered the vacancy's energy by 0.09 eV, which is included. A learned potential (PET-OMat) gave DFT its first guess, and found no other low minimum by pushing the atoms around this vacancy."]}, "run_times": {"this_property": ["The learned potential PET-OMat, relaxations of a supercell with a vacancy (59 atoms, 1 defect position): 40 s on 16 vCPUs (AMD EPYC).", "r²SCAN relaxation in a fixed cell, 2 runs (16 k-points, 4 steps): 24 s (59 atoms) and 28 s (60 atoms) on 16 vCPUs (AMD EPYC).", "r²SCAN single point, 4 runs (59 atoms): from 24 s (16 k-points) to 77 s (144 k-points) on 16 vCPUs, summing to 2.9 min.", "r²SCAN single point, 2 runs (5 atoms): 6 s (192 k-points) and 16 s (1,728 k-points) on 4 vCPUs (AMD EPYC).", "Together these used 72 vCPU-minutes.", "Its runs, timed or not, include those on the perfect crystal, but not any shared ones behind its element's energy."]}}